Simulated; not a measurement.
{"formula": "Sr2La2CoFeO8", "space_group": "Pm", "property": "altermagnetism and spin splitting", "method": {"name": "r²SCAN+U (U = 2.3 eV on Co and 2.5 eV on Fe)", "program": "dft", "known_error": "Its classing of a given order agreed with a second analysis for all 137 antiferromagnets in our tests, so it is as sure as the calculated order and structure."}, "notes": ["The remaining notes are on the crystal's structure and ground state.", "In our tests on oxides, the gap in r²SCAN with a U missed measured ones by 0.5 eV on average, and was about as often too wide as too narrow.", "r²SCAN+U can choose the wrong magnetic order, or give one to a crystal that really has none.", "With a U, an order of the d orbitals can distort a crystal far more than it really does."], "caution": "The crystal's structure or ground state is in some doubt; see the notes after the results.", "structure": {"cell": {"a": 5.401, "b": 5.386, "c": 6.97, "beta": 112.72}, "sites": [["Sr", "1a", 0, 0, 0], ["Sr", "1b", 0.209, 0.5, 0.4233], ["La", "1a", 0.6993, 0, 0.4293], ["La", "1b", 0.4928, 0.5, 0.9924], ["Co", "1a", 0.35, 0, 0.7044], ["Fe", "1b", 0.8587, 0.5, 0.72], ["O", "1a", 0.2093, 0, 0.3756], ["O", "1a", 0.5338, 0, 0.0697], ["O", "1b", 0.0218, 0.5, 0.0341], ["O", "1b", 0.6791, 0.5, 0.3655], ["O", "2c", 0.1052, 0.2474, 0.7089], ["O", "2c", 0.6023, 0.25, 0.7163]], "relaxed_in": "r²SCAN+U (U = 2.3 eV on Co and 2.5 eV on Fe)", "starting_structure": "a calculated one from the Materials Project"}, "values": {"is_altermagnet": false, "largest_spin_moment_within_a_sphere_μB": 3.79}, "ground_state": {"method": "r²SCAN+U", "program": "dft", "energy_above_hull_meV_per_atom": 20, "magnetic_order": "antiferromagnetic"}, "notes_on_the_results": {"notes": ["In the calculated order, spins are parallel out to 5.40 Å, and opposed in all of the Co–Fe pairs at 6.88 Å and in all of the Co–Co pairs at 6.97 Å. The real crystal's pattern can be another.", "It isn't an altermagnet, since a translation takes one spin's atoms to the other's, which makes the two spins' bands the same at every k-point. None of the orders that were searched is one.", "The remaining notes are on the crystal's structure and ground state.", "The crystal's relaxation began in space group Amm2 with 14 atoms in the primitive cell, and didn't keep that symmetry.", "Another structure of this formula, one from the Materials Project in space group Amm2, lies 19 meV per atom below the crystal."]}}